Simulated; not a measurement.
{"formula": "ZrCoSb", "space_group": "F-43m", "property": "the elastic constants, and the bulk, shear and Young's moduli", "method": {"name": "small strains, starting from the crystal as relaxed in vdW-DF-cx", "program": "VASP 6.6.1", "run_in": "vdW-DF-cx", "as_run": ["VASP strained the relaxed crystal, in vdW-DF-cx."], "in_general": "The cell is strained slightly along each independent direction, its atoms are relaxed, and the elastic constants are read from the stresses, in the ground state's own method and magnetic order. The moduli are Hill's means for a dense polycrystal at 0 K. They say how a perfect crystal gives at first, and nothing of when it yields or breaks. Our DFT code, VASP or ABINIT gives the forces and stresses, and our own scripts fit the constants to them. Outside our DFT code they also relax the atoms, and they correct VASP's stress for its cutoff."}, "notes": ["VASP strained the relaxed crystal, in vdW-DF-cx."], "values": {"bulk_modulus_in_GPa": 149, "shear_modulus_in_GPa": 84, "Young's_modulus_in_GPa": 211}, "structure": {"cell": {"a": 6.032}, "sites": [["Zr", "4a", 0, 0, 0], ["Co", "4c", 0.25, 0.25, 0.25], ["Sb", "4b", 0.5, 0.5, 0.5]], "relaxed_in": "vdW-DF-cx", "starting_structure": "a calculated one from the Open Quantum Materials Database"}, "notes_on_the_results": {"notes": ["Elastic constants in GPa (atoms relaxed under strains of about 1%): C₁₁ = 291, C₁₂ = 77.3, C₄₄ = 71.0.", "A polycrystal, by Hill's mean: bulk modulus 149 GPa, shear modulus 83.7 GPa, Young's modulus 211 GPa, Poisson's ratio 0.26."]}, "run_times": {"this_calculation": ["The learned potential PET-OMat, finite-difference Hessian to precondition DFT's relaxation, 2 runs (3 atoms): 8 s each on 4 vCPUs (Intel Xeon).", "VASP, vdW-DF-cx relaxation in a fixed cell for the elastic constants, 2 runs (3 atoms, 7×7×7 k-mesh, 3 steps): 72 to 90 s each on 16 vCPUs (Intel Xeon).", "Together these used 44 vCPU-minutes."]}}